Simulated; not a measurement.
{"subject": "Diffusion of Cl in place of Co, with one Co vacancy, along the coincidence interface of Si-terminated CoSi2(111) with bcc Ta(110)", "series": ["Vacancies, alone or with a guest, diffusing along the coincidence interface of Si-terminated CoSi2(111) with bcc Ta(110), in which the moving element changes", "Diffusion of Cl in place of Co, with one Co vacancy, along interfaces of CoSi2 (fluorite), in which the liner or cap changes"], "method": "Plane-wave PAW r²SCAN, at a cutoff of 510 eV, with no spin–orbit coupling, zero-point energy, tunnelling or entropy. The periodic cell has 184 sites and one defect, 9.9 Å from its images. Its size is fixed, as are the atoms at its second interface, 12.5 Å away through the CoSi2 and 9.2 Å on the other side. The perfect crystal's cell has 96 sites, and meshes that are about as dense. The perfect crystal's lowest form was also relaxed in r²SCAN in a cell of 324 sites. That changes its lowest energy by -0.16 eV in r²SCAN, and the segregation energies count from there. PBEsol and RPBE take r²SCAN's change. The perfect crystal's barriers are still the smaller cell's. A learned potential proposed the defect's forms and the hops between them, some of several atoms at once, from 4.5 Å into the CoSi2, where heights are negative, to 1.0 Å beyond the interface. The guest wasn't tried on the sites of the Ta or inside that, where it may lie lower. An optimiser of ours then relaxed on r²SCAN's forces the forms that might be lowest, and the forms and saddles of the lowest routes, aiming at 0.03 eV/Å, on 4 k-points and with a Gaussian smearing of 0.25 eV. Those runs had no spin. It passed by those of the host's hops that the potential, corrected by the case's DFT results, put about 0.3 eV or more under their route's top. Hops in which atoms pass from site to site in a ring round the cell, or that take an antisite about half its width from the rest of the defect, were left out. Each relaxed hop was traced from end to end, in steps that move no atom by more than about 1 Å, so a short one may have no points but its ends and its top. No frequencies were calculated. Each energy is a single point on 23 k-points, with a search for lower electronic states, extrapolated from a smearing of 0.15 eV. There the program solves a few k-points and interpolates to the rest, and the search's trials take a coarser mesh. The other methods are such single points on r²SCAN's deciding structures, on 23 k-points, scaled to their own volume of CoSi2: PBEsol (390 eV, lengths × 0.9993) and RPBE (390 eV, lengths × 1.0144). Lengths, charges and moments are r²SCAN's. A route is a chain of hops that carries Cl on without end, at least partly along the named direction, and its migration barrier is its highest point over that defect's lowest form. A guest and its vacancy or extra atom travel together, within about half the cell's width, so routes on which they part are left out. Of the host's atoms only Co was sent from site to site, so forms and routes with antisites weren't sought, though any that turned up count. They could raise or lower the barrier. Each migration barrier counts from the lowest state in its own cell, so where the interface binds the mover it can have a higher one than the crystal and still carry more.", "known_errors": "In random cases without a gap, a second search, twice as hard and on another potential, changed the easiest direction's value by 0.03 eV on average (2% of the mean value), and by over 0.1 eV in 4 of 32, and the other direction's by 0.02 eV on average (1% of the mean value), and by over 0.1 eV in 3 of 32. In tests, mostly of metals' grain boundaries, a new search in a cell of about twice the area changed the easiest direction's value by 0.15 eV on average (8% of the mean value), and by over 0.1 eV in 7 of 12, and the other direction's by 0.13 eV on average (6% of the mean value), and by over 0.1 eV in 3 of 11. One ordered boundary or interface at 0 K isn't a real one, which is more disordered and has many routes. ", "lab_check": "This sort missed its lab check, of activation energies along wires' interfaces. Differences between liners or caps were off by 0.39 eV, or 128% of their measured size. Real liners and caps are often amorphous, and ours are crystals.", "clean_interface": {"method": "r²SCAN", "surface_cells_of_wire_and_partner": [5, 8], "angle_between_their_shortest_lattice_vectors_deg": 24.7, "wire_strain_percent": 0, "partner_principal_strains_percent": [0.5, -1.5], "wire_thickness_A": 12.5, "partner_thickness_A": 9.2, "wire_atoms_in_a_full_layer": 30, "wire_atoms_added_at_the_interface": 0, "wires_outer_layers": [{"atoms": 30, "spacing_from_the_partners_first_layer_A": 2.74}], "pairs_across_the_interface": {"Co-Ta": {"shortest_A": 2.75, "within_3.55_A": {"pairs_per_nm2": 21.3, "mean_A": 3.1}}, "Si-Ta": {"shortest_A": 2.46, "within_3.37_A": {"pairs_per_nm2": 26.2, "mean_A": 2.78}}}, "a_layer_of_the_wire": "It has 3 planes, over which its values are means. The outermost plane is 2.08 Å from the partner's first layer.", "work_of_separation_J_m2": 3.91, "work_of_parting_one_layer_within_the_wire_J_m2": 3.05, "found_by": "learned potentials' searches over translations and the number of the wire's formula units, with the lowest forms relaxed in r²SCAN. The orientation and termination were chosen, and the interface was kept sharp."}, "doubts": ["Some of these results are doubtful; see the notes after them."], "in_the_perfect_crystal": [{"defect": "Cl in place of Co, with one Co vacancy", "searched": {"PET-MAD": {"starts": 104, "forms": 29, "paths": 305}, "r²SCAN": {"forms": 4, "paths": 5, "further_tops_looked_at": 3}}, "forms": [{"form": "A", "Cl": {"neighbours_A": {"Si": [2.46, 2.46, 2.59, 2.59, 2.59, 2.6, 2.79, 2.79]}, "next_atom_beyond_those_A": 3.57, "Voronoi_volume_A3": 15.3, "from_the_nearest_Co_site_A": 0.24, "Bader_charge_e": -0.9}, "emptiest_Co_site_before_it_was_emptied": {"neighbours_A": {"Si": [2.3, 2.3, 2.3, 2.3, 2.3, 2.3, 2.3, 2.3]}, "next_atom_beyond_those_A": 3.76, "Voronoi_volume_A3": 10.6}, "nearest_atom_to_that_site_now_A": 1.92, "Cl_to_that_A": 4.0, "over_the_lowest_form_eV": {"r²SCAN": 0.0}}, {"form": "B", "Cl": {"neighbours_A": {"Si": [2.21, 2.41, 2.42, 2.66, 2.74, 2.84]}, "next_atom_beyond_those_A": 2.92, "Voronoi_volume_A3": 15.4, "from_the_nearest_Co_site_A": 0.58, "Bader_charge_e": -0.98}, "emptiest_Co_site_before_it_was_emptied": {"neighbours_A": {"Si": [2.3, 2.3, 2.3, 2.3, 2.3, 2.3, 2.3, 2.3]}, "next_atom_beyond_those_A": 3.76, "Voronoi_volume_A3": 10.6}, "nearest_atom_to_that_site_now_A": 1.95, "Cl_to_that_A": 4.14, "host_atoms_well_off_their_sites": 1, "over_the_lowest_form_eV": {"r²SCAN": 1.51}}, {"form": "C", "Cl": {"neighbours_A": {"Si": [2.14], "Co": [2.19]}, "next_atom_beyond_those_A": 2.72, "Voronoi_volume_A3": 17.4, "from_the_nearest_Co_site_A": 1.86, "Bader_charge_e": -0.8}, "antisites": ["Si on Co, 3.8 Å from the empty site"], "atoms_between_sites": ["Cl", "Co"], "element_of_the_empty_site": "Co", "emptiest_Co_site_before_it_was_emptied": {"neighbours_A": {"Si": [2.3, 2.3, 2.3, 2.3, 2.3, 2.3, 2.3, 2.3]}, "next_atom_beyond_those_A": 3.76, "Voronoi_volume_A3": 10.6}, "nearest_atom_to_that_site_now_A": 0.04, "Cl_to_that_A": 2.73, "host_atoms_well_off_their_sites": 2, "over_the_lowest_form_eV": {"r²SCAN": 1.89}}, {"form": "D", "Cl": {"neighbours_A": {"Si": [2.22, 2.53, 2.53, 2.69, 2.76, 2.81, 2.95], "Co": [2.93]}, "next_atom_beyond_those_A": 3.27, "Voronoi_volume_A3": 16.9, "from_the_nearest_Co_site_A": 0.41, "Bader_charge_e": -0.88}, "antisites": ["Si on Co, 2.3 Å from the empty site"], "atoms_between_sites": ["Co"], "element_of_the_empty_site": "Si", "emptiest_Co_site_before_it_was_emptied": {"neighbours_A": {"Si": [2.3, 2.3, 2.3, 2.3, 2.3, 2.3, 2.3, 2.3]}, "next_atom_beyond_those_A": 3.76, "Voronoi_volume_A3": 10.6}, "nearest_atom_to_that_site_now_A": 0.23, "Cl_to_that_A": 3.4, "host_atoms_well_off_their_sites": 2, "over_the_lowest_form_eV": {"r²SCAN": 2.41}}], "main_hops": [{"hop": 1, "between_forms": ["C", "D"], "atoms_that_move_A": [["Cl", 1.76]], "Cl_at_the_top": {"neighbours_A": {"Si": [2.14]}, "next_atom_beyond_those_A": 2.68, "Voronoi_volume_A3": 17.8, "Bader_charge_e": -0.85}, "top_over_its_two_ends_eV": {"r²SCAN": [0.55, 0.03]}, "top_over_the_lowest_form_eV": {"r²SCAN": 2.44}}, {"hop": 2, "between_forms": ["A", "B"], "atoms_that_move_A": [["Co", 2.5]], "Co_at_the_top": {"neighbours_A": {"Si": [2.12, 2.12, 2.14, 2.26]}, "next_atom_beyond_those_A": 2.71, "Voronoi_volume_A3": 13.4, "Bader_charge_e": -0.84}, "top_over_its_two_ends_eV": {"r²SCAN": [2.72, 1.21]}, "top_over_the_lowest_form_eV": {"r²SCAN": 2.72}}], "lowest_route_in_any_direction": {"hops_in_a_repeat": 22, "repeat_A": 3.76, "highest_hop": 2, "migration_barrier_eV": {"r²SCAN": 2.72, "PBEsol": 2.62, "RPBE": 2.36}}}], "at_the_interface": [{"defect": "Cl in place of Co, with one Co vacancy", "searched": {"PET-MAD": {"starts": 485, "forms": 249, "paths": 338}, "r²SCAN": {"forms": 20, "paths": 17, "further_tops_looked_at": 17}}, "forms": [{"form": "A", "Cl": {"height_A": -0.52, "neighbours_A": {"Ta": [2.37, 2.48, 2.57]}, "next_atom_beyond_those_A": 2.86, "Voronoi_volume_A3": 17.6, "from_the_nearest_Co_site_A": 0.99, "Bader_charge_e": -0.8}, "emptiest_Co_site_before_it_was_emptied": {"height_A": -2.16, "neighbours_A": {"Si": [2.16, 2.17, 2.19, 2.21, 2.23, 2.28, 2.39]}, "next_atom_beyond_those_A": 3.07, "Voronoi_volume_A3": 10.7}, "nearest_atom_to_that_site_now_A": 1.87, "Cl_to_that_A": 4.39, "host_atoms_well_off_their_sites": 1, "over_the_lowest_form_eV": {"r²SCAN": 0.0}}, {"form": "B", "Cl": {"height_A": -0.44, "neighbours_A": {"Ta": [2.36, 2.38]}, "next_atom_beyond_those_A": 2.65, "Voronoi_volume_A3": 16.5, "from_the_nearest_Co_site_A": 1.22, "Bader_charge_e": -0.83}, "emptiest_Co_site_before_it_was_emptied": {"height_A": -2.16, "neighbours_A": {"Si": [2.16, 2.17, 2.19, 2.21, 2.23, 2.28, 2.39]}, "next_atom_beyond_those_A": 3.07, "Voronoi_volume_A3": 10.7}, "nearest_atom_to_that_site_now_A": 1.79, "Cl_to_that_A": 4.38, "over_the_lowest_form_eV": {"r²SCAN": 0.0}}, {"form": "C", "Cl": {"height_A": -0.41, "neighbours_A": {"Ta": [2.33, 2.44, 2.48], "Si": [2.59, 2.65, 2.81, 2.84]}, "next_atom_beyond_those_A": 3.22, "Voronoi_volume_A3": 15.8, "from_the_nearest_Co_site_A": 1.24, "Bader_charge_e": -0.87}, "emptiest_Co_site_before_it_was_emptied": {"height_A": -2.16, "neighbours_A": {"Si": [2.16, 2.17, 2.19, 2.21, 2.23, 2.28, 2.39]}, "next_atom_beyond_those_A": 3.07, "Voronoi_volume_A3": 10.7}, "nearest_atom_to_that_site_now_A": 1.86, "Cl_to_that_A": 3.85, "over_the_lowest_form_eV": {"r²SCAN": 0.82}}, {"form": "D", "Cl": {"height_A": -0.55, "neighbours_A": {"Ta": [2.4, 2.48]}, "next_atom_beyond_those_A": 2.75, "Voronoi_volume_A3": 18.2, "from_the_nearest_Co_site_A": 1.08, "Bader_charge_e": -0.79}, "emptiest_Co_site_before_it_was_emptied": {"height_A": -1.38, "neighbours_A": {"Si": [2.28, 2.3, 2.32, 2.34, 2.36, 2.44, 2.52]}, "next_atom_beyond_those_A": 2.82, "Voronoi_volume_A3": 12.2}, "nearest_atom_to_that_site_now_A": 1.91, "Cl_to_that_A": 4.37, "host_atoms_well_off_their_sites": 2, "over_the_lowest_form_eV": {"r²SCAN": 1.65}}, {"form": "E", "Cl": {"height_A": -1.43, "neighbours_A": {"Co": [2.16], "Si": [2.21, 2.24], "Ta": [2.47]}, "next_atom_beyond_those_A": 3.02, "Voronoi_volume_A3": 16.0, "from_the_nearest_Co_site_A": 1.81, "Bader_charge_e": -0.94}, "emptiest_Co_site_before_it_was_emptied": {"height_A": -2.16, "neighbours_A": {"Si": [2.16, 2.17, 2.19, 2.21, 2.23, 2.28, 2.39]}, "next_atom_beyond_those_A": 3.07, "Voronoi_volume_A3": 10.7}, "nearest_atom_to_that_site_now_A": 1.6, "Cl_to_that_A": 3.45, "host_atoms_well_off_their_sites": 1, "over_the_lowest_form_eV": {"r²SCAN": 2.25}}], "main_hops": [{"hop": 1, "between_forms": ["E", "C"], "atoms_that_move_A": [["Si", 1.91], ["Cl", 1.7]], "Cl_at_the_top": {"height_A": -1.07, "neighbours_A": {"Si": [2.18, 2.28, 2.63], "Ta": [2.46], "Co": [2.78]}, "next_atom_beyond_those_A": 3.1, "Voronoi_volume_A3": 16.4, "Bader_charge_e": -0.97}, "top_over_its_two_ends_eV": {"r²SCAN": [0.52, 1.95]}, "top_over_the_lowest_form_eV": {"r²SCAN": 2.77}}, {"hop": 2, "between_forms": ["B", "one that isn't listed"], "atoms_that_move_A": [["Co", 2.41]], "Co_at_the_top": {"height_A": -2.59, "neighbours_A": {"Si": [2.13, 2.19, 2.22, 2.29]}, "next_atom_beyond_those_A": 2.74, "Voronoi_volume_A3": 14.0, "Bader_charge_e": -0.46, "moment_muB": 0.59}, "top_over_the_lowest_form_eV": {"r²SCAN": 2.87}}, {"hop": 3, "between_forms": ["A", "D"], "atoms_that_move_A": [["Co", 2.71]], "Co_at_the_top": {"height_A": -2.6, "neighbours_A": {"Si": [2.15, 2.18, 2.2, 2.23]}, "next_atom_beyond_those_A": 2.73, "Voronoi_volume_A3": 13.3, "Bader_charge_e": -0.6}, "top_over_its_two_ends_eV": {"r²SCAN": [2.97, 1.32]}, "top_over_the_lowest_form_eV": {"r²SCAN": 2.97}}], "lowest_route_along_[-101]": {"hops_in_a_repeat": 16, "repeat_A": {"[-101]": 5.64, "[1-21]": 3.26}, "highest_hop": 3, "migration_barrier_eV": {"r²SCAN": 2.97, "PBEsol": 2.72, "RPBE": 2.55}}, "lowest_route_along_[1-21]": {"hops_in_a_repeat": 16, "repeat_A": {"[-101]": 5.64, "[1-21]": 3.26}, "highest_hop": 3, "migration_barrier_eV": {"r²SCAN": 2.97, "PBEsol": 2.72, "RPBE": 2.55}}}], "result": {"in the perfect crystal": {"migration_barrier_eV": {"r²SCAN": 2.72, "PBEsol": 2.62, "RPBE": 2.36}}, "along [-101]": {"migration_barrier_eV": {"r²SCAN": 2.97, "PBEsol": 2.72, "RPBE": 2.55}}, "along [1-21]": {"migration_barrier_eV": {"r²SCAN": 2.97, "PBEsol": 2.72, "RPBE": 2.55}}, "segregation_energy_eV_negative_if_bound": {"r²SCAN": -1.88, "PBEsol": -1.93, "RPBE": -1.71}, "easiest_top_over_the_lowest_state_in_the_perfect_crystal_eV": {"r²SCAN": 1.09, "PBEsol": 0.79, "RPBE": 0.84}, "easiest_direction_less_the_perfect_crystal_eV": {"r²SCAN": 0.25, "PBEsol": 0.1, "RPBE": 0.19}, "agreement": "The methods agree on the sign. In r²SCAN, PBEsol and RPBE the migration barrier is higher along the interface. They span 0.15 eV, or 60% of the largest.", "with_the_segregation_energy_counted": {"about": "That difference plus the segregation energy is the change in the activation energy of the flux that this defect carries, while it's dilute and in equilibrium with the perfect crystal. A strongly bound one soon fills its sites, and then gains less. Another defect may carry more.", "easiest_direction_less_the_perfect_crystal_eV": {"r²SCAN": -1.63, "PBEsol": -1.83, "RPBE": -1.52}, "agreement": "The methods agree on the sign. In r²SCAN, PBEsol and RPBE that flux has a lower activation energy along the interface. They span 0.31 eV, or 17% of the largest."}, "log10_rates": {"about": "The common logarithm of (kT/h) exp(−E/kT), per second, with that migration barrier as E. The prefactor is assumed, and entropies and correlation are left out, so it may be off by a few powers of ten. It's for a defect that is already there.", "at_100_C": {"easiest direction": {"r²SCAN": -27.2, "PBEsol": -23.8, "RPBE": -21.5, "spread": 5.7}, "perfect crystal": {"r²SCAN": -23.8, "PBEsol": -22.5, "RPBE": -19.0, "spread": 4.8}}, "at_400_C": {"easiest direction": {"r²SCAN": -9.1, "PBEsol": -7.2, "RPBE": -5.9, "spread": 3.2}, "perfect crystal": {"r²SCAN": -7.2, "PBEsol": -6.5, "RPBE": -4.5, "spread": 2.7}}}}, "structures": {"of": "Cl in place of Co, with one Co vacancy, at the interface, relaxed in r²SCAN", "cell_A": [[-7.5171, 6.51, 0.0], [-11.2757, -6.51, 0.0], [-0.9638, 0.3663, 21.6601]], "interface_at_z_A": 10.83, "symbols": "Si Si Si Si Si Si Si Si Si Si Ta Ta Ta Ta Ta Ta Ta Ta Si Si Si Si Si Si Si Si Si Si Ta Ta Ta Ta Ta Ta Ta Ta Co Co Co Co Co Co Co Co Co Co Si Si Si Si Si Si Si Si Si Si Si Si Si Si Si Si Si Si Si Si Si Si Si Si Si Si Si Si Si Si Ta Ta Ta Ta Ta Ta Ta Ta Ta Ta Ta Ta Ta Ta Ta Ta Ta Ta Ta Ta Ta Ta Ta Ta Si Si Si Si Si Si Si Si Si Si Si Si Si Si Si Si Si Si Si Si Si Si Si Si Si Si Si Si Si Si Ta Ta Ta Ta Ta Ta Ta Ta Ta Ta Ta Ta Ta Ta Ta Ta Ta Ta Ta Ta Ta Ta Ta Ta Co Co Co Co Co Co Co Co Co Co Co Co Co Co Co Co Co Co Co Co Co Co Co Co Co Co Co Co Cl", "lowest_form_A": [[-7.97, 1.09, 20.92], [-9.78, 4.45, 20.94], [-4.09, 1.45, 21.07], [-5.64, 4.23, 21.1], [-5.9, -2.24, 20.91], [-8.7, 1.96, 0.83], [-3.13, -1.37, 0.68], [-5.03, 1.87, 0.8], [-6.89, 5.12, 0.7], [-6.68, -1.42, 0.64], [-8.97, 5.89, 18.9], [-4.03, 0.5, 18.8], [-11.76, 4.23, 18.9], [-6.56, 1.83, 18.96], [-6.92, -0.99, 18.93], [-9.18, 2.94, 18.95], [-9.56, 0.11, 18.99], [-6.44, 4.7, 18.82], [-2.33, 4.35, 20.92], [-4.14, 7.7, 20.94], [1.55, 4.7, 21.07], [0.0, 7.49, 21.1], [-0.26, 1.02, 20.91], [-3.06, 5.22, 0.83], [2.51, 1.88, 0.68], [0.61, 5.12, 0.8], [-1.25, 8.37, 0.7], [-1.04, 1.84, 0.64], [-3.33, 9.15, 18.9], [1.61, 3.76, 18.8], [-6.12, 7.49, 18.9], [-0.92, 5.08, 18.96], [-1.29, 2.26, 18.93], [-3.55, 6.2, 18.95], [-3.92, 3.37, 18.99], [-0.8, 7.95, 18.82], [-8.58, -0.28, 0.44], [-11.56, 3.22, 21.52], [-5.88, 0.07, 21.33], [-7.77, 3.37, 21.39], [-2.26, 0.11, 21.43], [-2.95, 2.98, 0.44], [-5.92, 6.47, 21.52], [-0.24, 3.32, 21.33], [-2.13, 6.62, 21.39], [3.38, 3.36, 21.43], [-5.05, -0.24, 2.18], [-6.94, 3.03, 2.23], [-1.32, -0.25, 2.16], [-8.96, -0.18, 2.56], [-10.71, 2.99, 2.21], [-6.99, 0.85, 3.84], [-8.84, 4.15, 3.79], [-3.2, 0.81, 3.74], [-5.14, 4.14, 3.84], [-5.12, -2.41, 3.68], [-3.24, -1.35, 5.24], [-5.14, 1.92, 5.34], [-6.97, 5.21, 5.29], [-7.02, -1.33, 5.22], [-8.88, 1.94, 5.36], [-5.12, -0.29, 6.69], [-6.97, 2.96, 6.88], [-1.34, -0.22, 6.83], [-8.9, -0.24, 6.92], [-10.78, 3.02, 6.72], [-8.81, 3.92, 8.29], [-3.31, 0.87, 8.24], [-5.08, 4.05, 8.36], [-5.24, -2.55, 8.16], [-7.04, 0.75, 8.38], [-4.24, -1.99, 10.3], [-5.04, 1.59, 9.75], [-6.44, 4.86, 10.17], [-6.87, -1.3, 9.89], [-8.98, 1.99, 9.78], [-13.35, 3.43, 11.98], [-2.63, 1.52, 11.81], [-10.32, 5.1, 12.21], [-5.21, 2.75, 11.89], [-5.39, -0.19, 11.84], [-7.83, 3.74, 11.94], [-7.99, 0.91, 11.84], [-10.68, 2.35, 11.8], [-11.84, 4.24, 14.33], [-6.89, -1.01, 14.23], [-8.9, 5.92, 14.29], [-9.44, 0.2, 14.24], [-4.03, 0.62, 14.22], [-6.37, 4.63, 14.28], [-6.62, 1.82, 14.22], [-9.22, 3.02, 14.26], [-10.38, 5.07, 16.58], [-5.48, -0.22, 16.54], [-13.21, 3.44, 16.57], [-8.04, 0.98, 16.58], [-2.62, 1.41, 16.55], [-10.61, 2.22, 16.57], [-5.21, 2.61, 16.57], [-7.8, 3.81, 16.57], [0.6, 3.01, 2.17], [-1.31, 6.27, 2.22], [4.31, 3.0, 2.16], [-3.31, 3.07, 2.57], [-5.06, 6.25, 2.22], [-1.35, 4.11, 3.85], [-3.22, 7.39, 3.83], [2.42, 4.07, 3.79], [0.5, 7.38, 3.82], [0.54, 0.86, 3.74], [2.42, 1.91, 5.27], [0.5, 5.18, 5.32], [-1.38, 8.39, 5.27], [-1.35, 1.94, 5.21], [-3.25, 5.2, 5.37], [0.53, 3.02, 6.76], [-1.37, 6.28, 6.91], [4.23, 2.98, 6.86], [-3.24, 2.99, 6.86], [-5.15, 6.3, 6.92], [-3.25, 7.36, 8.43], [2.44, 4.15, 8.33], [0.5, 7.31, 8.38], [0.38, 0.94, 8.3], [-1.48, 4.18, 8.32], [1.82, 2.31, 9.73], [0.46, 4.64, 9.75], [-1.31, 8.49, 9.83], [-1.0, 2.36, 9.82], [-3.41, 5.32, 9.83], [-7.44, 6.73, 11.78], [2.9, 4.62, 11.82], [-4.68, 8.27, 11.94], [0.43, 6.01, 11.87], [0.32, 3.07, 11.93], [-2.15, 7.06, 11.84], [-2.26, 4.24, 11.82], [-4.84, 5.51, 12.06], [-6.14, 7.49, 14.24], [-1.2, 2.24, 14.24], [-3.34, 9.14, 14.27], [-3.76, 3.44, 14.25], [1.61, 3.87, 14.26], [-0.74, 7.91, 14.23], [-0.96, 5.07, 14.24], [-3.52, 6.28, 14.3], [-4.75, 8.31, 16.56], [0.16, 3.03, 16.54], [-7.55, 6.7, 16.56], [-2.4, 4.24, 16.61], [3.01, 4.66, 16.57], [-4.97, 5.45, 16.58], [0.42, 5.88, 16.57], [-2.16, 7.08, 16.57], [-7.01, -1.28, 2.86], [-8.85, 2.0, 3.09], [-3.21, -1.34, 2.93], [-5.15, 1.9, 3.06], [-6.97, 5.2, 2.96], [-5.17, -2.46, 5.94], [-7.04, 0.81, 6.12], [-8.84, 4.14, 6.1], [-3.2, 0.84, 6.02], [-5.12, 4.1, 6.14], [-10.77, 3.01, 8.96], [-5.08, -0.4, 8.91], [-6.94, 2.91, 9.28], [-8.98, -0.31, 9.39], [-1.35, 1.97, 2.87], [-3.2, 5.24, 3.09], [2.43, 1.92, 2.95], [0.49, 5.14, 3.04], [-1.35, 8.43, 2.95], [0.51, 0.87, 6.04], [-1.37, 4.08, 6.14], [-3.24, 7.35, 6.16], [2.4, 4.1, 6.1], [0.51, 7.32, 6.11], [-5.28, 6.54, 9.32], [-1.31, 6.22, 9.35], [4.11, 2.94, 9.41], [-3.2, 2.99, 9.31], [-1.81, -0.4, 10.31]], "top_of_the_easiest_route_A": [[-7.97, 1.09, 20.92], [-9.78, 4.45, 20.94], [-4.09, 1.45, 21.07], [-5.64, 4.23, 21.1], [-5.9, -2.24, 20.91], [-8.7, 1.96, 0.83], [-3.13, -1.37, 0.68], [-5.03, 1.87, 0.8], [-6.89, 5.12, 0.7], [-6.68, -1.42, 0.64], [-8.97, 5.89, 18.9], [-4.03, 0.5, 18.8], [-11.76, 4.23, 18.9], [-6.56, 1.83, 18.96], [-6.92, -0.99, 18.93], [-9.18, 2.94, 18.95], [-9.56, 0.11, 18.99], [-6.44, 4.7, 18.82], [-2.33, 4.35, 20.92], [-4.14, 7.7, 20.94], [1.55, 4.7, 21.07], [0.0, 7.49, 21.1], [-0.26, 1.02, 20.91], [-3.06, 5.22, 0.83], [2.51, 1.88, 0.68], [0.61, 5.12, 0.8], [-1.25, 8.37, 0.7], [-1.04, 1.84, 0.64], [-3.33, 9.15, 18.9], [1.61, 3.76, 18.8], [-6.12, 7.49, 18.9], [-0.92, 5.08, 18.96], [-1.29, 2.26, 18.93], [-3.55, 6.2, 18.95], [-3.92, 3.37, 18.99], [-0.8, 7.95, 18.82], [-8.58, -0.28, 0.44], [-11.56, 3.22, 21.52], [-5.88, 0.07, 21.33], [-7.77, 3.37, 21.39], [-2.26, 0.11, 21.43], [-2.95, 2.98, 0.44], [-5.92, 6.47, 21.52], [-0.24, 3.32, 21.33], [-2.13, 6.62, 21.39], [3.38, 3.36, 21.43], [-5.05, -0.26, 2.17], [-6.94, 3.0, 2.23], [-1.31, -0.27, 2.15], [-8.96, -0.23, 2.56], [-10.7, 2.96, 2.21], [-7.0, 0.81, 3.84], [-8.83, 4.12, 3.76], [-3.2, 0.77, 3.74], [-5.13, 4.11, 3.83], [-5.12, -2.44, 3.68], [-3.22, -1.42, 5.22], [-5.16, 1.84, 5.32], [-6.95, 5.15, 5.26], [-7.01, -1.38, 5.22], [-8.87, 1.86, 5.35], [-5.13, -0.36, 6.7], [-6.95, 2.92, 6.88], [-1.28, -0.33, 6.78], [-8.88, -0.27, 6.93], [-10.76, 2.97, 6.7], [-8.78, 3.89, 8.25], [-3.28, 0.24, 8.21], [-4.76, 3.71, 8.35], [-5.22, -2.61, 8.16], [-7.01, 0.71, 8.41], [-4.21, -2.07, 10.31], [-4.73, 1.57, 9.7], [-6.2, 4.88, 10.05], [-6.91, -1.41, 9.88], [-8.91, 2.0, 9.77], [-13.38, 3.46, 11.99], [-2.68, 1.55, 11.87], [-10.36, 5.16, 12.23], [-5.26, 2.75, 11.89], [-5.42, -0.18, 11.79], [-7.81, 3.86, 11.85], [-7.99, 1.0, 11.88], [-10.67, 2.4, 11.79], [-11.85, 4.28, 14.34], [-6.9, -0.96, 14.23], [-8.91, 5.97, 14.3], [-9.45, 0.25, 14.25], [-4.04, 0.66, 14.2], [-6.4, 4.67, 14.26], [-6.62, 1.86, 14.22], [-9.21, 3.08, 14.23], [-10.38, 5.09, 16.57], [-5.48, -0.2, 16.54], [-13.21, 3.46, 16.57], [-8.04, 1.01, 16.58], [-2.63, 1.43, 16.56], [-10.61, 2.24, 16.57], [-5.23, 2.63, 16.57], [-7.82, 3.84, 16.56], [0.61, 2.99, 2.17], [-1.3, 6.25, 2.22], [4.32, 2.98, 2.16], [-3.31, 3.03, 2.57], [-5.04, 6.23, 2.21], [-1.34, 4.07, 3.88], [-3.21, 7.36, 3.82], [2.43, 4.04, 3.8], [0.5, 7.34, 3.83], [0.56, 0.82, 3.71], [2.44, 1.86, 5.26], [0.51, 5.11, 5.34], [-1.36, 8.35, 5.27], [-1.3, 1.86, 5.17], [-3.22, 5.19, 5.36], [0.59, 2.95, 6.76], [-1.37, 6.23, 6.92], [4.25, 2.93, 6.86], [-3.3, 2.95, 6.49], [-5.14, 6.27, 6.96], [-3.26, 7.32, 8.41], [2.46, 4.14, 8.35], [0.48, 7.24, 8.41], [0.36, 0.96, 8.27], [-1.45, 4.2, 8.41], [1.58, 2.45, 9.8], [0.5, 4.77, 9.79], [-1.31, 8.46, 9.85], [-1.05, 2.37, 10.06], [-3.59, 5.27, 9.79], [-7.41, 6.82, 11.8], [2.87, 4.7, 11.85], [-4.72, 8.34, 11.95], [0.39, 6.11, 11.9], [0.29, 3.18, 12.0], [-2.21, 7.13, 11.86], [-2.29, 4.33, 11.84], [-4.87, 5.54, 12.07], [-6.16, 7.55, 14.25], [-1.23, 2.28, 14.25], [-3.36, 9.18, 14.28], [-3.79, 3.49, 14.25], [1.6, 3.93, 14.29], [-0.75, 7.96, 14.24], [-0.99, 5.12, 14.26], [-3.55, 6.33, 14.31], [-4.75, 8.33, 16.57], [0.15, 3.05, 16.56], [-7.55, 6.72, 16.57], [-2.41, 4.27, 16.61], [3.01, 4.69, 16.57], [-4.98, 5.47, 16.58], [0.41, 5.9, 16.57], [-2.17, 7.1, 16.58], [-7.0, -1.31, 2.86], [-8.84, 1.96, 3.08], [-3.21, -1.36, 2.93], [-5.14, 1.86, 3.06], [-6.96, 5.17, 2.95], [-5.16, -2.51, 5.94], [-7.02, 0.76, 6.13], [-8.81, 4.05, 6.04], [-3.15, 0.77, 6.04], [-5.12, 4.08, 6.15], [-10.76, 2.93, 8.94], [-5.14, -0.5, 8.98], [-6.79, 2.89, 9.26], [-8.95, -0.3, 9.4], [-1.34, 1.95, 2.86], [-3.18, 5.21, 3.1], [2.45, 1.9, 2.95], [0.49, 5.11, 3.06], [-1.34, 8.41, 2.95], [0.55, 0.81, 6.01], [-1.34, 3.97, 6.22], [-3.22, 7.31, 6.16], [2.43, 4.06, 6.12], [0.51, 7.25, 6.13], [-5.3, 6.83, 9.44], [-1.4, 6.16, 9.37], [4.0, 2.82, 9.48], [-2.26, 2.14, 8.23], [-1.56, -0.73, 10.33]]}, "notes_on_the_results": {"doubts": ["For Cl in place of Co, with one Co vacancy, at the interface: its route along [-101] passes a form with an atom on another element's site, and such routes weren't sought systematically.", "For Cl in place of Co, with one Co vacancy, at the interface: its route along [1-21] passes a form with an atom on another element's site, and such routes weren't sought systematically.", "For Cl in place of Co, with one Co vacancy, in the perfect crystal: its route in any direction passes a form with an atom on another element's site, and such routes weren't sought systematically."]}, "run_times": ["search for forms and paths on the learned potential PET-MAD (183 atoms): 22,125 s on 16 vCPUs (AMD EPYC 9755).", "r²SCAN relaxations of forms, paths and saddles in the DFT code, 19 runs (183 atoms): 14 to 239 s each on one H100.", "force constants on the learned potential PET-MAD, from which DFT's optimiser starts, 12 runs (183 atoms): 95 to 489 s each on 8 vCPUs (AMD EPYC 9755).", "search for forms and paths on the learned potential PET-MAD, 17 runs (95 to 183 atoms): 5 to 2,293 s each on 8 vCPUs (AMD EPYC, AMD EPYC 9755, Intel Xeon).", "r²SCAN single point, with a search for lower electronic states, in the DFT code, 10 runs (183 to 324 atoms): 62 to 92 s each on one H100.", "PBEsol stresses of the perfect crystal, for its lattice, in the DFT code (3 atoms): 6 s on 16 vCPUs (AMD EPYC).", "PBEsol single point, with a search for lower electronic states, in the DFT code, 3 runs (183 atoms): 31 to 44 s each on one H100.", "RPBE stresses of the perfect crystal, for its lattice, in the DFT code (3 atoms): 6 s on 16 vCPUs (AMD EPYC).", "RPBE single point, with a search for lower electronic states, in the DFT code, 3 runs (183 atoms): 33 to 39 s each on one H100.", "r²SCAN single point, with a search for lower electronic states, in the DFT code (184 atoms): 60 s on one H200.", "PBEsol single point, with a search for lower electronic states, in the DFT code (184 atoms): 40 s on one H200.", "RPBE single point, with a search for lower electronic states, in the DFT code (184 atoms): 38 s on one H200.", "r²SCAN relaxations of forms, paths and saddles in the DFT code, 9 runs (95 atoms): 189 to 1,105 s each on 8 vCPUs (AMD EPYC, Intel Xeon).", "r²SCAN single point, with a search for lower electronic states, in the DFT code, 8 runs (95 to 96 atoms): 330 to 526 s each on 8 vCPUs (AMD EPYC, AMD EPYC 9755).", "PBEsol single point, with a search for lower electronic states, in the DFT code, 3 runs (95 to 96 atoms): 149 to 171 s each on 8 vCPUs (AMD EPYC).", "RPBE single point, with a search for lower electronic states, in the DFT code, 3 runs (95 to 96 atoms): 137 to 180 s each on 8 vCPUs (AMD EPYC).", "r²SCAN relaxation (95 atoms): 104 s on 8 vCPUs (AMD EPYC 9755).", "r²SCAN relaxation (323 atoms): 13 s on one H100."]}